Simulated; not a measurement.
{"formula": "WTe2", "space_group": "P2_1/m", "property": "optical response and colour of a metal", "method": {"name": "r²SCAN+rVV10", "program": "dft", "known_error": "In our tests on 21 metals, its reflectance near 633 nm missed the measured one by 4 percentage points in the median, but by 19 to 28 in copper, TiN and AuAl₂, and in an earlier test by 38 in VN."}, "notes": ["The spectrum is that of independent particles, without local fields or spin–orbit coupling. The free electrons' damping isn't calculated, but taken as 0.1 eV. The transitions between bands are smeared by 0.1 eV, and their lifetimes, which would smooth peaks and dips, are left out.", "A reflectance is a flat surface's at normal incidence, and the colour is that of its mirror reflection in daylight. They and ε are means over polarisations. The film is free-standing and has that mean ε, and the sunlight is AM1.5G. The sphere is far smaller than the wavelength, and a value for a range is a mean over photon energy. The dip is the lowest clear local minimum from 390 to 750 nm, and its place is only rough.", "Local fields would change ε most for light polarised perpendicular to its layers."], "caution": "The crystal's structure or ground state is in some doubt; see the notes after the results.", "structure": {"cell": {"a": 6.277, "b": 3.5, "c": 14.393, "beta": 91.55}, "sites": [["W", "2e", 0.1781, 0.25, 0.0075], ["W", "2e", 0.6772, 0.25, 0.4927], ["Te", "2e", 0.0673, 0.25, 0.3988], ["Te", "2e", 0.4287, 0.25, 0.6445], ["Te", "2e", 0.5804, 0.25, 0.1011], ["Te", "2e", 0.9118, 0.25, 0.8555]], "relaxed_in": "r²SCAN+rVV10", "starting_structure": "a calculated one from the Alexandria database"}, "values": {"unscreened_plasma_energy_of_free_electrons_eV": null, "polarisation_of_plasmon_and_onset": "none, as they are those of the mean ε", "lowest_plasmon_eV": null, "interband_onset_eV": null, "reflectance_percent": {"450 nm": 41, "550 nm": 37, "633 nm": 36, "650 nm": 35}, "permittivity_at_633_nm": {"ε1": 13, "ε2": 6.7}, "dip_in_reflectance": {"wavelength_nm": 660, "reflectance_percent": 35}, "interband_ε2": {"0.5 eV": 13, "0.75 eV": 11, "1 eV": 10, "1.25 eV": 9.9, "1.5 eV": 10, "2 eV": 6.9, "3 eV": 11, "5 eV": 13}, "colour_CIELAB": {"L*": 68, "a*": 1, "b*": -4, "C*": 4}, "sunlight_absorbed_by_an_opaque_piece_percent": 61, "daylight_through_a_10_nm_film_percent": 40, "width_of_hyperbolic_range_eV": 0.0, "absorption_of_a_small_sphere_in_water_um2_per_um3": {"400 to 700 nm": 6.6, "700 to 1350 nm": 3.3}, "mean_interband_ε2_from_800_to_2500_nm": 11}, "ground_state": {"method": "r²SCAN+rVV10", "program": "dft", "energy_above_hull_meV_per_atom": 0, "magnetic_order": "none"}, "notes_on_the_results": {"notes": ["In this method it is a semimetal, whose few free carriers depend on how the Fermi level is smeared. Their plasma energy comes out about 0.9 eV (1.0 along b, 1.0 along a and 0.5 along c), which is too rough to count as a value, and the plasmon gets none either.", "Up to 8 eV, the mean ε₂ of the transitions between bands has a local peak of 18 at 3.5 eV. It is already over 1 at 0.3 eV, the lowest energy that is looked at, so no onset is given.", "At 633 nm, depending on the polarisation, the reflectance runs from 34 to 38%, a contrast of 4 points.", "Between 0.5 and 5 eV, a small sphere of it in water absorbs with its most prominent peak at 1.66 eV, where its cross-section for each volume is 5.6 μm² per μm³ and ε is 4.4 + 11i for the polarisation that absorbs most. By 5 eV that cross-section has risen further, to 35. The sphere's plasmon needs ε₁ near −3.5 and a small ε₂.", "From 4.81 eV to 5.90 eV, ε₁ is negative for one polarisation and positive for another, and that is the widest of several such stretches. But to count as hyperbolic it has to be larger in size than ε₂ in both, and no such range is 0.05 eV wide. Within that stretch it comes nearest at 5.16 eV, where ε is −3.6 + 12i along a and 4.8 + 13i along c.", "The remaining notes are on the crystal's structure and ground state.", "The ground state's bands, in r²SCAN+rVV10, touch or overlap only slightly, and that functional can close a real gap."]}, "run_times": {"this_property": ["r²SCAN+rVV10 single point with independent-particle optics (12 atoms, 180 k-points, 90-point k-mesh for the optics, 200 bands, k·p interpolation between the k-points): 49 s on 16 vCPUs (AMD EPYC)."]}}